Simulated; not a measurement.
{"formula": "TiTa3Nb4", "space_group": "P4/mmm", "property": "Bader charges", "method": {"name": "r²SCAN, with Bader's analysis of the density", "program": "our DFT code", "known_error": "In our tests on over 100 crystals, our DFT code's and VASP's mean charges of an element differed by 0.01 e in the median, and by about 0.3 e at most, in perchlorates, where our DFT code's match a calculation with all the electrons."}, "notes": ["Sites are numbered by element in the order of the structure's list, and are given only where an element's atoms differ by 0.05 e or more.", "A Bader charge is not an oxidation state: in a salt it's usually smaller, and in an alloy it also counts how the atoms share the space.", "Our own script averages the atoms' charges, and gives any maximum of the density on a bond between two like atoms of a non-metal or metalloid to those atoms.", "Electrons between the atoms, as in an electride, count as an atom's unless the density has a maximum there.", "The values leave out spin–orbit coupling.", "The remaining notes are on the crystal's structure and ground state.", "r²SCAN can give a metal moments that are too large, or that the real one lacks, and can choose the wrong order."], "values": {"mean_charges_e": {"Ti": 0.95, "Ta": -0.25, "Nb": -0.05}, "charges_of_unlike_sites_e": {"Ta1": -0.26, "Ta2": -0.44, "Ta3": -0.07}, "mean_basin_volumes_Å3": {"Ti": 11.9, "Ta": 19.5, "Nb": 18.3}}, "structure": {"cell": {"a": 4.671, "c": 6.588}, "sites": [["Ti", "1a", 0, 0, 0], ["Ta", "1b", 0, 0, 0.5], ["Ta", "1c", 0.5, 0.5, 0], ["Ta", "1d", 0.5, 0.5, 0.5], ["Nb", "4i", 0, 0.5, 0.2518]], "relaxed_in": "r²SCAN", "starting_structure": "a calculated one from the Alexandria database"}, "ground_state": {"method": "r²SCAN", "program": "our DFT code", "energy_above_hull_meV_per_atom": 33, "magnetic_order": "ferromagnetic"}, "run_times": {"this_property": ["Our DFT code, r²SCAN single point with Bader charges (8 atoms, 768 k-points, spin-polarised): 1.7 min on 4 vCPUs (AMD EPYC)."]}}